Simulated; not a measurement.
{"formula": "C18H9BBrF2N3", "space_group": "P-1", "property": "band gap", "method": {"name": "HSE06, without phonons or spin–orbit coupling, but for the values that name the coupling", "program": "dft", "known_error": ""}, "notes": ["HSE06's band edges were sought on its k-mesh, at points where the ground state's bands lie at or near their edges, and where its own levels pointed to a narrower gap. So a place that symmetry doesn't fix is usually taken from those bands, and is only rough.", "Coordinates of k are in the reciprocal axes of the conventional cell."], "structure": {"cell": {"a": 9.139, "b": 9.252, "c": 9.836, "alpha": 86.5, "beta": 72.33, "gamma": 63.81}, "sites": [["C", "2i", 0.0342, 0.1534, 0.4049], ["C", "2i", 0.0484, 0.6418, 0.893], ["C", "2i", 0.071, 0.5409, 0.7807], ["C", "2i", 0.0685, 0.1731, 0.9168], ["C", "2i", 0.0809, 0.4516, 0.2341], ["C", "2i", 0.1071, 0.9843, 0.7282], ["C", "2i", 0.1108, 0.2519, 0.0132], ["C", "2i", 0.1344, 0.028, 0.3003], ["C", "2i", 0.1436, 0.7885, 0.5547], ["C", "2i", 0.1748, 0.0558, 0.8032], ["C", "2i", 0.1809, 0.6532, 0.9274], ["C", "2i", 0.2136, 0.8566, 0.6212], ["C", "2i", 0.2389, 0.3469, 0.1423], ["C", "2i", 0.2447, 0.4486, 0.6981], ["C", "2i", 0.2584, 0.2442, 0.0312], ["C", "2i", 0.3486, 0.5576, 0.8492], ["C", "2i", 0.3533, 0.0024, 0.7625], ["C", "2i", 0.377, 0.4554, 0.7331], ["H", "2i", 0.075, 0.5272, 0.3175], ["H", "2i", 0.0945, 0.2038, 0.4538], ["H", "2i", 0.2251, 0.6906, 0.4713], ["H", "2i", 0.2728, 0.978, 0.2648], ["H", "2i", 0.351, 0.8132, 0.5928], ["H", "2i", 0.3538, 0.3416, 0.1568], ["H", "2i", 0.3858, 0.1642, 0.9641], ["H", "2i", 0.457, 0.5572, 0.8726], ["H", "2i", 0.508, 0.3803, 0.6698], ["B", "2i", 0.2, 0.8033, 0.1316], ["N", "2i", 0.0664, 0.9595, 0.2357], ["N", "2i", 0.1056, 0.7681, 0.0445], ["N", "2i", 0.5002, 0.9601, 0.7265], ["Br", "2i", 0.2968, 0.3193, 0.5317], ["F", "2i", 0.2601, 0.6772, 0.217], ["F", "2i", 0.3356, 0.829, 0.0446]], "relaxed_in": "r²SCAN+rVV10", "starting_structure": "a measured one from the Crystallography Open Database"}, "values": {"band_gap_eV": 2.14, "gap_type": "indirect", "valence_top_at": "near k = (0.35, 0.17, 0.16)", "conduction_bottom_at": "near k = (0.25, 0.29, −0.38)", "least_direct_gap_eV": 2.22, "least_direct_gap_at": "near k = (0.17, 0.07, 0.16)", "band_gap_with_spin_orbit_eV": 2.13}, "ground_state": {"method": "r²SCAN+rVV10", "program": "dft", "energy_above_hull_meV_per_atom": 266, "band_gap_eV": 1.62, "magnetic_order": "none"}, "notes_on_the_results": {"notes": ["The gap with spin–orbit coupling is HSE06's, less the 0.01 eV that the coupling takes from the gap in r²SCAN on this structure.", "The remaining notes are on the crystal's structure and ground state.", "Its volume ends 5% smaller than in the measured structure from which it began. The calculation leaves out thermal and zero-point expansion."]}, "run_times": {"this_property": ["HSE06 single point with band energies (68 atoms, 12 k-points, bands at 9 k-points): 95 s on 32 vCPUs (Intel Xeon).", "r²SCAN single point, 2 runs (68 atoms): 19 s (18 k-points) and 48 s (60 k-points) on 16 vCPUs (Intel Xeon).", "r²SCAN single point with band energies, 3 runs (68 atoms, 18 k-points): from 27 s (bands at 30 k-points) to 57 s (bands at 98 k-points) on 16 vCPUs (Intel Xeon), summing to 1.9 min.", "r²SCAN+SOC single point with band energies (68 atoms, 18 k-points, with a search for the band edges over many further k-points): 76 s on 16 vCPUs (Intel Xeon).", "Together these used 2.0 vCPU-hours.", "Of these, the runs added for a study of the band edges with spin–orbit coupling (methods run: r²SCAN, r²SCAN+SOC) used 69 vCPU-minutes.", "A calculation may also rest on runs that weren't added for it."]}}